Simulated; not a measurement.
{"film": "amorphous In–Ga oxide (In:Ga = 3:1)", "defect": "one added H", "method": "Plane-wave PAW DFT in VASP 6.6.1, with the potentials In_d, Ga_d_GW, Zn, O and H, at 450 eV, in a periodic amorphous cell of about 72 metal atoms, made self-consistent at the one k-point (¼, ¼, ¼). Each run begins with a rough one in PBEsol, which in a charged cell gives a BRMIX warning, as it starts from neutral atoms. Every run is a single point at a structure that r²SCAN relaxed in our DFT code, in a cell that a learned potential had quenched. A defect's structure is a minimum from a search about one site. It needn't be the lowest there, nor its charge the stable one. The cell has one defect for about 100 O, and a uniform background cancels any charge. Its O are matched to the perfect film's by the least movement, which also names any vacant site, and a distance from the defect is from the nearest of that site and its H. r²SCAN and LAK are meta-GGAs, and HSE06 is a screened hybrid. A quadrupole coupling, as NMR sees it, is C_Q = eQV_zz/h, where V_zz is the largest principal value in size of the electric field gradient at the nucleus, with the atoms at rest and no spin. η is that tensor's asymmetry, from 0 to 1, and near 1 the sign of C_Q means little. Q is 2.85783 for ²H, −25.58 for ¹⁷O, 772 for ¹¹⁵In, 107 for ⁷¹Ga and 122 for ⁶⁷Zn, in mb (Pyykkö, Mol. Phys. 116, 1328, 2018), the last good to 8%. The cores are frozen, so their polarisation is left out. The atoms described are any H, any hydroxyl's O, the nearest metal to any H on metal and, where electrons are trapped, the nearby metal or pair of metals whose spheres gain most s electrons in r²SCAN. Beside an H, those must also match the metals that hold the electrons in our DFT code. If that leaves no O or no metal, the most changed one is added, which is that within 4 Å whose 1s level the defect moves most, up or down. In, Ga and Zn count as bonded to O within 2.65, 2.35 and 2.5 Å, and to H within 2.45, 2.2 and 2.25, and H to O within 1.3.", "film's_making": "The film is modelled by 8 cubic, periodic and stoichiometric cells of 180 atoms, with no surface and no hydrogen of their own. A learned potential cooled each from a melt, at 10 K/ps from 1,900 to 700 K, at no pressure. r²SCAN relaxed the cells to zero pressure, though a cube keeps a shear stress of about 1 GPa, and aged them: it put a vacancy (neutral, and +2) or a proton at each O, or a hydride beside each metal atom, relaxed, undid that and relaxed again, and kept any form that was over 0.04 eV lower with no O–O or metal–metal bond. A wider search can still find lower ones. A sputtered or ALD film isn't made so, and its structure may differ.", "known_errors": "Against PySCF's r²SCAN with all electrons in 11 small molecules, the gradients at In, Ga and Zn were on average 10 to 12% too small with the usual potentials, and 2 to 4% with semicore ones, which free the next s and p shells. With either they were about 4% too small at O, and 3% too large at H. In four cells of amorphous InGaZnO₄, semicore potentials raised In's by 10%, Ga's by 9% and Zn's by 4%. No value here is corrected for that. In five defects' cells with the usual potentials, a cutoff of 600 eV or four k-points moved an element's in r²SCAN by under 1% on average. No larger cell was tried, and no second code has repeated a film.", "lab_check": "Against seven measured couplings of Zn, Ga and O in crystalline oxides and hydroxides, r²SCAN's median miss was 20%, which misses our bar of 15%, LAK's 20% and HSE06's 18%. r²SCAN's were 20 to 26% too small at three Ga, 43% at the one Zn, and up to 17% too large at three O. With semicore potentials, which we tried afterwards, its median miss was 18%. We found none at In or H, or in a film.", "series": "Quadrupole couplings: added H atoms in amorphous In–Ga oxide (In:Ga = 3:1)", "cell": {"name": "cell 4, site 170, from a later search", "atoms_with_no_defect": "In54 Ga18 O108", "side_Å": 13.26, "film's_density_g/cm³": 6.51}, "charge": "+1", "hydrogen_is": "a hydroxyl", "atoms_within_4_Å_of_the_defect_or_described_below,_by_their_numbers_in_this_cell,_xyz_in_Å": "H 180: 0.00 0.00 0.00; O 128: 0.02 -0.73 0.65; O 93: -0.31 1.61 -1.11; O 170: 0.61 -1.30 -2.12; In 17: -1.03 -0.21 2.47; In 23: -0.32 -2.57 -0.78; In 0: 0.33 2.68 0.59; O 121: -2.10 -1.25 -1.52; In 20: -0.85 0.01 -2.79; In 19: 2.29 -1.53 1.15; O 168: -0.52 1.90 2.32; O 77: 2.56 1.90 -0.74; O 91: 2.90 0.37 1.65; In 53: -3.40 -0.32 -0.23; O 135: -2.95 0.24 1.73; O 102: 1.14 -3.27 0.65; O 98: 3.23 -1.43 -0.81; In 38: 1.25 2.61 -2.29; O 176: 1.19 -1.88 2.99; O 131: -3.30 1.84 -0.65; O 107: 1.93 2.86 1.92; O 82: -1.60 -3.56 0.73", "about_this_form": ["The film doesn't go back once this defect is undone, so its changes include a lasting rearrangement."], "nuclei": [{"nucleus": "²H of atom 180", "is": "a hydroxyl's H", "neighbours_(and_how_many_O_each_metal_has)": "nearest O at 0.979 and 1.98 Å; its O has In at 2.16 Å (5 O), In at 2.36 Å (7 O), In at 2.47 Å (6 O)", "C_Q_MHz": {"r²SCAN": 0.252, "LAK": 0.251, "HSE06": 0.254}, "η": {"r²SCAN": 0.05, "LAK": 0.05, "HSE06": 0.05}}, {"nucleus": "¹⁷O of atom 128", "is": "a hydroxyl's O", "neighbours_(and_how_many_O_each_metal_has)": "In at 2.16 Å (5 O), In at 2.36 Å (7 O), In at 2.47 Å (6 O); H at 0.979 Å", "from_the_defect_Å": 0.98, "in_the_perfect_film": "In at 2.14 Å (5 O), In at 2.17 Å (6 O), In at 2.26 Å (6 O), In at 2.40 Å (6 O)", "moved_from_there_Å": 0.18, "in_the_perfect_film_in_r²SCAN": {"C_Q_MHz": 3.38, "η": 0.03}, "C_Q_MHz": {"r²SCAN": -5.49, "LAK": -5.74, "HSE06": -5.52}, "η": {"r²SCAN": 0.61, "LAK": 0.53, "HSE06": 0.65}}, {"nucleus": "¹¹⁵In of atom 38", "is": "the most changed metal within 4 Å", "neighbours": "O at 2.11, 2.14, 2.15, 2.20, 2.24 and 2.30 Å; nearest metal Ga at 2.96 Å", "from_the_defect_Å": 3.69, "in_the_perfect_film": "O at 2.12, 2.14, 2.15, 2.17, 2.20 and 2.25 Å; nearest metal Ga at 2.94 Å", "moved_from_there_Å": 0.12, "in_the_perfect_film_in_r²SCAN": {"C_Q_MHz": 174, "η": 0.58}, "C_Q_MHz": {"r²SCAN": 176, "LAK": 174, "HSE06": 186}, "η": {"r²SCAN": 0.22, "LAK": 0.22, "HSE06": 0.22}}], "other_atoms_within_4_Å": {"columns": "the atom (and its neighbours), its distance from the defect in Å, C_Q in MHz in the perfect film in r²SCAN, the same here in r²SCAN, LAK and HSE06, and η here in r²SCAN", "rows": ["O 93 (In4) 1.98 -1.89 -2.57 -2.38 -2.70 0.54", "O 170 (In3) 2.56 4.43 4.17 3.78 4.49 0.20", "In 17 (5 O) 2.68 144 182 181 190 0.52", "In 23 (7 O, was 6 O) 2.70 -215 215 215 -227 0.99", "In 0 (5 O, was 6 O) 2.76 159 228 227 -238 0.99", "O 121 (In4) 2.87 -2.95 -3.16 -2.93 -3.35 0.30", "In 20 (6 O) 2.92 201 245 243 256 0.86", "In 19 (6 O) 2.99 218 311 310 327 0.59", "O 168 (In3Ga) 3.04 -4.01 3.57 3.38 3.67 0.39", "O 77 (In2Ga, was In3Ga) 3.27 2.32 4.76 4.41 5.03 0.53", "O 91 (In2Ga, was In3Ga) 3.36 3.83 3.65 3.40 3.88 0.78", "In 53 (5 O) 3.42 -147 143 141 -150 0.98", "O 135 (In3) 3.43 6.16 5.95 5.63 6.16 0.24", "O 102 (In4) 3.53 -1.07 -1.27 -1.30 -1.24 0.32", "O 98 (In3) 3.63 3.85 3.85 3.57 4.10 0.25", "O 176 (In2Ga) 3.73 5.62 5.13 4.84 5.30 0.42", "O 131 (In3Ga) 3.83 -2.68 -2.79 -2.70 2.89 0.99", "O 107 (In3Ga) 3.95 2.67 -0.83 -0.76 -0.89 0.41", "O 82 (In3Ga) 3.97 -2.02 2.08 -1.95 2.25 0.98"]}, "run_times": ["r²SCAN ground state, with core levels and field gradients, in VASP, 2 runs (180 to 181 atoms): 418 to 552 s each on 16 vCPUs (AMD EPYC, Intel Xeon).", "LAK ground state, with core levels and field gradients, in VASP (181 atoms): 798 s on 16 vCPUs (Intel Xeon).", "HSE06 ground state, with core levels and field gradients, in VASP (181 atoms): 2,512 s on 16 vCPUs (AMD EPYC)."]}